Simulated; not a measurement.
{"formula": "RbPuTe2", "space_group": "P6_3/mmc", "property": "effective masses", "method": {"name": "r²SCAN+rVV10 without spin–orbit coupling or phonons, as the bare bands' conductivity masses, averaged over each edge's carriers at 300 K", "program": "The DFT code and BoltzTraP2 26.3.1", "known_error": "We have no test on magnets or on bands as narrow as its electrons', whose masses depend strongly on the functional, and whose real carriers often hop as small polarons."}, "notes": ["A carrier's mass is the harmonic mean over directions.", "The distance to the next band is the least at one k-point, among the states within 0.1 eV of the edge.", "The masses are averaged over magnetic domains.", "A density-of-states mass is that of one band with both spins which would hold as many carriers.", "The moments are held in their order, which a real crystal may have lost at 300 K. Another order, even of nearly the same energy, can halve or double a heavy mass.", "Values are capped at 50 mₑ. A heavier mass is only rough, and the interpolation's noise can make it far too light.", "In reality an actinide's 5f bands are much changed by spin–orbit coupling and by correlation, which are left out, so the figures for any edge that is made of them are only a rough guide.", "Coordinates of k are in the reciprocal axes of the conventional cell.", "The remaining notes are on the crystal's structure and ground state.", "A partly filled 5f shell has several states in r²SCAN, and a calculation can end in one that is up to 0.1 eV per atom above the lowest, with another gap and another ranking of the magnetic orders.", "r²SCAN+rVV10 can choose the wrong magnetic order, or give one to a crystal that really has none."], "caution": "Some of these results are doubtful; see the notes after them.", "values": {"electron_mass_mₑ": 9.8, "electron_masses_by_direction_mₑ": {"in the ab plane": 6.7, "along c": "over 50"}, "electron_density_of_states_mass_mₑ": 14, "effective_density_of_conduction_states_at_300_K_per_cm3": 1.3e+21, "conduction_bottom_at": "near k = (0.26, 0.26, 0)", "distance_to_the_next_conduction_band_of_its_spin_eV": 0.0, "distance_to_the_conduction_bottom_of_the_other_spin_eV": 1.2, "hole_mass_mₑ": 0.42, "hole_masses_by_direction_mₑ": {"in the ab plane": 0.28, "along c": 16}, "hole_density_of_states_mass_mₑ": 0.55, "effective_density_of_valence_states_at_300_K_per_cm3": 1e+19, "valence_top_at": "Γ", "distance_to_the_next_valence_band_of_its_spin_eV": 0.0, "distance_to_the_valence_top_of_the_other_spin_eV": 1.1}, "structure": {"cell": {"a": 4.609, "c": 16.781}, "sites": [["Rb", "2c", "1/3", "2/3", 0.25], ["Pu", "2a", 0, 0, 0], ["Te", "4f", "1/3", "2/3", 0.6017]], "relaxed_in": "r²SCAN+rVV10", "starting_structure": "a calculated one from the Alexandria database"}, "ground_state": {"method": "r²SCAN+rVV10", "program": "dft", "energy_above_hull_meV_per_atom": 0, "magnetic_order": "ferromagnetic", "kind_of_order_is_decided_in_this_method": false}, "notes_on_the_results": {"notes": ["Electrons, whose edge lies at a point near k = (0.26, 0.26, 0): 6.71 mₑ in the ab plane and 120 along c, with a harmonic mean of 9.78. Their density-of-states mass, that of one band with both spins which would hold as many carriers as all their valleys do, is 13.8 mₑ. At the edge's own wavevector, the next band of its spin lies 0.01 eV higher. Among the states within 0.1 eV of the edge, that vertical distance falls to zero. The other spin's edge lies about 1.20 eV higher.", "HSE06 puts the conduction bottom at M, so the electrons' masses may differ from these.", "The gap of these bands, 0.15 eV, is well under HSE06's, 1.40, so a light band's mass is probably too light.", "The remaining notes are on the crystal's structure and ground state.", "The ground state's moments on plutonium are the spins alone, without the orbital moments that spin–orbit coupling brings. The real moments on plutonium, and their order, may be quite different, or they may vanish.", "The gap depends on the magnetic order: on the k-points of the final runs in r²SCAN+rVV10, an order with opposed spins at +8.7 meV per Pu has a gap about 0.4 eV wider than the given order's.", "A distortion to a lower symmetry strains the crystal by up to 1.0% and shifts atoms by up to 0.04 Å, which is averaged out in the structure that is given.", "In r²SCAN+rVV10, a gap as narrow as this crystal's is often half the real one, or less."]}, "run_times": {"this_property": ["r²SCAN+rVV10 single point with band energies, 7 runs (8 atoms, 128 k-points, spin-polarised): from 56 s (bands at 1 k-point) to 2.5 min (bands at 320 k-points) on 16 vCPUs, summing to 11 min.", "BoltzTraP2, band interpolation and Boltzmann transport (8 atoms, 6 bands, 582 irreducible k-points): 16 s on 4 vCPUs (AMD EPYC).", "Together these used 3.0 vCPU-hours."]}}